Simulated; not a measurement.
{"formula": "NaTaN2", "space_group": "R-3m", "property": "Seebeck coefficient against doping and temperature", "of": {"carriers": "electrons"}, "method": {"name": "Boltzmann equation at a constant relaxation time, on r²SCAN's bands with spin–orbit coupling", "program": "The DFT code and BoltzTraP2 26.3.1", "known_error": "In our only tests with gaps over 1 eV in r²SCAN, on three oxides and TiCoSb, whose gaps reach 2.2 eV, it fell short of all 14 measured coefficients, typically by a third."}, "notes": ["BoltzTraP2 interpolated the bands from 308 k-points that symmetry leaves distinct, and misses further points near the edges by about 1 meV.", "Each mass is that of one parabolic band with as many electrons and the same conductivity or Seebeck coefficient.", "The values without an axis are for grains of all orientations side by side.", "While one sign of carrier conducts, the coefficient depends on how the relaxation time changes with energy, and not on its length. The second set of values has scattering in proportion to the density of states, which in doped crystals missed measurements by more, nearly always falling short, and sometimes had the wrong sign.", "Doping only moves the Fermi level in the static crystal's bands, which is crude at 10²¹ per cm³. Phonon drag and polarons are left out, and whether the crystal can be so doped or so heated isn't calculated.", "The remaining notes are on the crystal's structure and ground state.", "The gap in r²SCAN is typically 20 to 30% too narrow, by our tests."], "caution": "Some of these results are doubtful; see the notes after them.", "values": {"net_doping_per_cm3": [1e+18, 1e+19, 1e+20, 1e+21], "seebeck_coefficient_microvolt_per_K": {"300 K": [-564, -367, -181, -59], "600 K": [-663, -465, -272, -112], "900 K": [-724, -526, -331, -156]}, "seebeck_coefficient_with_scattering_by_density_of_states_microvolt_per_K": {"300 K": [-507, -311, -133, -28], "600 K": [-600, -402, -211, -62], "900 K": [-655, -458, -263, -94]}, "seebeck_coefficient_by_axis_microvolt_per_K": {"a": {"300 K": [-564, -367, -182, -60], "600 K": [-663, -466, -273, -114], "900 K": [-726, -529, -333, -160]}, "c": {"300 K": [-563, -366, -181, -57], "600 K": [-660, -462, -268, -105], "900 K": [-714, -516, -320, -140]}}, "conductivity_over_relaxation_time_1e18_per_ohm_m_s": {"300 K": [0.042, 0.42, 4.1, 36], "600 K": [0.039, 0.39, 3.9, 35], "900 K": [0.036, 0.36, 3.6, 33]}, "conductivity_over_relaxation_time_by_axis_1e18_per_ohm_m_s": {"a": {"300 K": [0.05, 0.5, 4.9, 43], "600 K": [0.047, 0.47, 4.6, 42], "900 K": [0.044, 0.44, 4.3, 41]}, "c": {"300 K": [0.026, 0.26, 2.5, 22], "600 K": [0.024, 0.24, 2.3, 21], "900 K": [0.022, 0.22, 2.1, 19]}}, "undoped_seebeck_coefficient_microvolt_per_K": {"900 K": 118}, "undoped_seebeck_coefficient_with_scattering_by_density_of_states_microvolt_per_K": {"900 K": 387}, "undoped_seebeck_coefficient_by_axis_microvolt_per_K": {"a": {"900 K": 209}, "c": {"900 K": -620}}, "undoped_conductivity_over_relaxation_time_1e18_per_ohm_m_s": {"900 K": 0.00083}, "undoped_conductivity_over_relaxation_time_by_axis_1e18_per_ohm_m_s": {"a": {"900 K": 0.0011}, "c": {"900 K": 0.00028}}, "undoped_carriers_of_each_sign_per_cm3": {"900 K": 1e+16}, "fermi_level_above_the_conduction_band_bottom_eV": {"300 K": [-0.1, -0.04, 0.03, 0.18], "600 K": [-0.27, -0.15, -0.02, 0.17], "900 K": [-0.45, -0.28, -0.09, 0.14]}, "conductivity_mass_in_electron_masses": {"300 K": [0.67, 0.67, 0.69, 0.78], "600 K": [0.72, 0.72, 0.73, 0.8], "900 K": [0.77, 0.78, 0.78, 0.84]}, "seebeck_mass_in_electron_masses": {"300 K": [1.7, 1.7, 1.8, 2.0], "600 K": [1.9, 1.9, 1.9, 2.1], "900 K": [2.0, 2.0, 2.0, 2.2]}, "highest_power_factor_over_relaxation_time_1e10_W_per_m_K2_s": {"300 K": 15, "600 K": 44, "900 K": 82}, "doping_at_that_power_factor_per_cm3": {"300 K": 2e+20, "600 K": 9e+20, "900 K": 1e+21}, "seebeck_coefficient_at_that_power_factor_microvolt_per_K": {"300 K": -125, "600 K": -116, "900 K": -156}, "gap_of_these_bands_eV": 1.58}, "structure": {"cell": {"a": 3.121, "c": 16.905}, "sites": [["Na", "3a", 0, 0, 0], ["Ta", "3b", 0, 0, 0.5], ["N", "6c", 0, 0, 0.231]], "relaxed_in": "r²SCAN", "starting_structure": "a calculated one from the Materials Project"}, "ground_state": {"method": "r²SCAN", "program": "dft", "energy_above_hull_meV_per_atom": 0, "magnetic_order": "none"}, "notes_on_the_results": {"notes": ["The bands have a gap of 1.58 eV, against a gap of 1.63 eV without spin–orbit coupling.", "Within 0.3 eV of their bottom, the conduction bands have minima at the zone-boundary point k = (0, 0.5, 1) (3 valleys). Here k is in the reciprocal axes of the conventional cell. Valleys with a barrier of under 15 meV between them count as one.", "The undoped values hang on the gap, and the coefficient above all on the assumption that electrons and holes have the same relaxation time. At 900 K they hold only for a perfect crystal, since a real one's defects can outnumber so few carriers. At 300 and 600 K the gap is too wide for the sums to give them.", "The highest power factor is sought among the dopings of 10¹⁷ to 10²¹ per cm³ that give the coefficient the carriers' own sign, and leave the Fermi level within 0.5 eV of the gap. At 900 K it is still rising at one of those limits.", "The remaining notes are on the crystal's structure and ground state.", "Learned potentials relaxed some other structures of this formula and put them higher, and DFT didn't calculate them, so one may still be lower."]}, "run_times": {"this_property": ["r²SCAN+SOC single point with band energies, 2 runs (4 atoms, 256 k-points): 7 s (bands at 98 k-points) and 10 s (bands at 75 k-points) on 4 vCPUs (Intel Xeon).", "r²SCAN+SOC single point with band energies (4 atoms, 256 k-points, bands at 175 k-points): 9 s on 16 vCPUs (Intel Xeon).", "BoltzTraP2, band interpolation and Boltzmann transport (4 atoms, 5 bands, 308 irreducible k-points): 14 s on 4 vCPUs (AMD EPYC).", "BoltzTraP2, band interpolation and search for valleys (4 atoms, 5 bands, 308 irreducible k-points): 9 s on 4 vCPUs (AMD EPYC).", "Together these used 5.1 vCPU-minutes."]}}